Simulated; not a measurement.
{"formula": "TiCr2AlC2", "space_group": "P6_3/mmc", "property": "orbital make-up of the electronic states", "method": {"name": "r²SCAN, with Löwdin's projections of the states", "program": "our DFT code", "known_error": "In our tests on 61 crystals, our DFT code and VASP agreed within 0.05 eV on a centre and 1 point on a share nine times in ten, but another choice of orbitals often changes a share by 10 to 60% of itself, and typically moves a centre by 0.1 eV, or by 0.3 for an early metal's d and 0.7 for a metal's p."}, "notes": ["Our DFT code projects the states on free atoms' orbitals, made orthogonal by Löwdin's method, and our own script averages over energy, so counts and shares are approximate.", "A shell's centre is the mean energy of the middle 80% of its filled states, over all its element's atoms, and its marks are the means around their 10% and 90% points. Its count includes its share of the bonds, so a formally empty shell has one too.", "Energies are from the Fermi level, and states are counted down to −17 eV. A shell may have gaps between its marks, so its centre is a mean and needn't be a level. Weight in a distant band can pull a mark far out, and the centre too.", "Densities of states are of both spins, and are converged to about 5%, except beside narrow peaks and in dips. Those at the Fermi level are averaged over about 0.1 eV, so beside a steep edge they take in its tail.", "The rest of the states lies in shells that aren't named, such as most elements' outer s, or in no orbital, as between the atoms. Most metals' empty p shells aren't projected on, so their neighbours' counts and shares take in part of that weight.", "The remaining notes are on the crystal's structure and ground state.", "r²SCAN can give a metal moments that are too large, or that the real one lacks, and can choose the wrong order."], "caution": "The crystal's structure or ground state is in some doubt; see the notes after the results.", "values": {"filled_shells": {"Ti 3d": {"electrons_per_atom": 2.8, "centre_eV": null, "lower_mark_eV": null, "upper_mark_eV": -0.9}, "Cr 3d": {"electrons_per_atom": 5.0, "centre_eV": -2.48, "lower_mark_eV": -5.9, "upper_mark_eV": -0.5}, "Al 3p": {"electrons_per_atom": 2.2, "centre_eV": -3.46, "lower_mark_eV": null, "upper_mark_eV": -1.2}, "C 2p": {"electrons_per_atom": 3.3, "centre_eV": -4.03, "lower_mark_eV": -5.8, "upper_mark_eV": -2.0}}, "states_at_the_fermi_level_per_eV_per_atom": 0.37, "mean_states_per_eV_per_atom_in_ranges_from_the_fermi_level": {"−1.5 to 0 eV": 0.52, "−0.3 to 0 eV": 0.39, "0 to 0.3 eV": 0.3, "0 to 1.5 eV": 0.47}, "shares_at_the_fermi_level_percent": {"Cr 3d": 66, "C 2p": 12, "Ti 3d": 12, "Al 3p": 7, "the rest": 4}, "states_at_the_fermi_level_per_eV_per_atom_of_its_element": {"Ti 3d": 0.26, "Cr 3d": 0.73, "Al 3p": 0.15, "C 2p": 0.14}}, "structure": {"cell": {"a": 2.937, "c": 17.888}, "sites": [["Ti", "2a", 0, 0, 0], ["Cr", "4f", "1/3", "2/3", 0.1316], ["Al", "2b", 0, 0, 0.25], ["C", "4f", "1/3", "2/3", 0.5736]], "relaxed_in": "r²SCAN", "starting_structure": "a calculated one from the Materials Cloud three-dimensional crystals database, as copied in the data set Massive Atomic Diversity"}, "ground_state": {"method": "r²SCAN", "program": "our DFT code", "energy_above_hull_meV_per_atom": 0, "magnetic_order": "antiferromagnetic"}, "notes_on_the_results": {"notes": ["Part of Ti 3d lies far down, among the s bands, which pull its lower mark down to −8.9 eV, and can pull its centre too, which comes out at −3.49 eV, so neither is given as a value.", "Part of Al 3p lies far down, among the s bands, which pull its lower mark down to −7.3 eV, so that isn't given as a value.", "Within 1.5 eV of the Fermi level the density of states, per eV and atom and averaged over about 0.1 eV, is highest (0.75) at −0.80 eV. It stays above half of that from −2.38 to −0.03 eV. Within 1.5 eV of the Fermi level it is lowest (0.25) at +0.25 eV.", "The remaining notes are on the crystal's structure and ground state.", "A non-collinear magnetic order, of which none was calculated, is likely to be lower.", "In its magnetic order, a distortion shifts atoms by up to 0.01 Å, which is averaged out in the structure that is given."]}, "run_times": {"this_property": ["Our DFT code, r²SCAN single point with density of states (48 atoms, 126 k-points, 572-point k-mesh for the density of states, spin-polarised): 8.4 min on 16 vCPUs (AMD EPYC)."]}}